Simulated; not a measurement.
{"formula": "ScCo3B2", "space_group": "P6/mmm", "property": "magnetic ground state among collinear orders", "method": {"name": "r²SCAN", "program": "dft", "known_error": "On metals of V to Ni other than oxides and halides in our tests, it told rightly whether a magnet has a net moment or is an antiferromagnet in 82 of 96, made strong magnets' net moments 14% too large on average, and gave moments to 13 of 22 that have no magnetic order."}, "notes": ["The moments are spins alone, and a site's is that within a sphere whose radius is about 0.4 of its atom's shortest bond.", "r²SCAN puts the magnetic metals Cr, Fe and Co too low in energy beside many of their compounds, so one that has been made can seem unstable, most of all where that element is among its competing phases.", "r²SCAN can give a metal moments that are too large, or that the real one lacks, and can choose the wrong order."], "caution": "Some of these results are doubtful; see the notes after them.", "structure": {"cell": {"a": 4.917, "c": 2.892}, "sites": [["Sc", "1a", 0, 0, 0], ["Co", "3g", 0.5, 0, 0.5], ["B", "2c", "1/3", "2/3", 0]], "relaxed_in": "r²SCAN", "starting_structure": "a measured one from the Crystallography Open Database"}, "values": {"magnetic_order": "antiferromagnetic", "kind_of_order_is_decided_in_this_method": true, "net_moment_μB_per_formula_unit": 0.0, "site_moments_μB": {"Co": [0.55, -0.55, 0.53, -0.53]}, "list_of_orders": [{"order": "the ground state's order (spins opposed in 2/3 of the Co–Co pairs at 2.46 Å and 1/3 at 4.26 Å)", "energy_meV_per_magnetic_atom": -10.5}, {"order": "spins opposed in 2/3 of the Co–Co pairs at 2.46 Å and 2/3 at 4.26 Å", "energy_meV_per_magnetic_atom": -6.1}, {"order": "parallel spins (0.3 μB on Co)", "energy_meV_per_magnetic_atom": 0}, {"order": "no moments", "energy_meV_per_magnetic_atom": 15.1}]}, "ground_state": {"method": "r²SCAN", "program": "dft", "energy_above_hull_meV_per_atom": 7}, "notes_on_the_results": {"notes": ["By their coarse meshes of k-points, the list's energies can be several meV off.", "Spins are opposed in 2/3 of the Co–Co pairs at 2.46 Å and in none at 2.89 Å. The spins form (110) layers 1.2 Å apart, two up and two down.", "This is the lowest state found from seven collinear starts. The list's distances and energies, per Co, are from rougher runs with fewer k-points, on the structure relaxed from parallel spins. With the two compared states relaxed and with the full k-points, this state lies 12.5 meV per Co below parallel spins."]}}